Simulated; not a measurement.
{"material": "Fm-3m CoSi₂(110) on P4₂/mnm RuO₂(110)", "family": "joints between two conductors", "design": {"substrate": "RuO2", "film": "CoSi2", "fit": 1}, "method": "One abrupt interface between two stoichiometric slabs in vacuum, at 0 K, with the film strained to the substrate. Indices are on the axes of each space group's standard setting. Each crystal was relaxed beforehand in r²SCAN+rVV10 in VASP. The learned potential PET-MAD ranked its faces and endings, and with D3 chose the arrangement, and but for magnetic metals and some other magnets set the film's thinning and inner displacements and each slab's far face, which DFT holds as they are. r²SCAN+rVV10 in our DFT code (PAW, 480 eV, dipole correction) relaxed up to 6 Å on each side of the interface, and the same atoms of each slab alone, for up to three pairs of endings. The values are those of the pair with the highest work of separation less the cost of its two cuts, which is the potential's less what the bare slabs gain in DFT.", "check_against_measurements": {"summary": "The works were compared with published values for 30 pairs. The 6 pairs of solid elements, whose values rest on estimated surface energies, were 0.27 J/m² off (root mean square), but the 24 of a metal on a carbide, nitride or boride, mostly measured as liquid drops and then raised by 28% (the median by which the solid metals' calculated surface energies exceed their liquids' measured surface tensions), were 1.3 J/m² too high on average, and their differences hardly beat predicting none (1.15 against 1.26 J/m²). The work functions of 41 faces, nearly all of elements, were 0.31 eV off, and 0.11 eV too low on average. Works between other compounds, and the distance, are unchecked. About a fifth of the library was added after this comparison: most of its magnets, ordered alloys and semimetals, every crystal of over 24 atoms, and those with Pr, Nd or a noble gas.", "properties": {"work of separation": {"bar": "missed, with an error in a change of 1.18 J/m², against a bar of 0.45 and 1.44 for predicting no change", "least_change_taken_as_resolved": "1.45 J/m²"}, "contact potential": {"bar": "missed, with an error in a change of 0.41 eV, against a bar of 0.30 and 0.82 for predicting no change", "least_change_taken_as_resolved": "0.45 eV"}}}, "warnings": ["Nothing tests how far the two crystals would react in time, or whether this interface could be grown. Other faces, endings or oxygen contents can give very different values."], "substrate": {"formula": "RuO2", "space_group": "P4_2/mnm", "lattice_lengths_A": [4.469, 4.469, 3.11], "face": "(110)", "cells_in_the_ending": 1, "outer_planes_before_relaxing": "O, Ru₂O₂ at 1.2 Å, O at 2.5 Å", "on_the_relaxed_bare_face": "each element's outermost atom lies at a depth of 0.0 Å for O and 1.1 Å for Ru", "bare_work_function_eV": 5.46}, "film": {"formula": "CoSi2", "space_group": "Fm-3m", "lattice_lengths_A": [5.308, 5.308, 5.308], "face": "(110)", "cells_in_the_ending": 1, "outer_planes_before_relaxing": "CoSi₂, CoSi₂ at 1.9 Å", "on_the_relaxed_bare_face": "each element's outermost atom lies at a depth of 0.0 Å for Co and 0.1 Å for Si", "note": "The lattice lengths are the unstrained crystal's, and the bare levels the strained film's.", "bare_work_function_eV": 5.08}, "fit": "3 cells of CoSi₂(110) on 3 of RuO₂(110), with [1-1-2] along [1-10], in 59.0 Å² and 135 atoms; the film is strained by +1.5% and −2.8% in the plane and +0.8% along its normal", "values": {"work_of_separation_J_per_m2": 2.86, "shortest_distance_across_A": 1.72, "contact_potential_eV": -0.39}, "standard_errors": {}, "definitions": {"work_of_separation_J_per_m2": "The energy to part the interface into two relaxed slabs, with the film still strained.", "shortest_distance_across_A": "The shortest distance between an atom of the substrate and one of the film.", "contact_potential_eV": "The film's work function less the substrate's, on the bare faces that join."}, "search": ["the learned potential PET-MAD, with D3's dispersion, relaxed 32 placings, and has a work of separation of 2.85 J/m² for this one", "RuO₂ ends, before relaxing and in one cell of its face, in O, Ru₂O₂ at 1.2 Å, O at 2.5 Å", "CoSi₂ ends, before relaxing and in one cell of its face, in CoSi₂, CoSi₂ at 1.9 Å"], "other_endings": [], "bonding": "shortest distance across 1.72 Å (Si–O, the film's atom first); contacts within 1.17 times their covalent radii and 0.7 Å of both atoms' shortest: Si–O 8.5 per nm² at 1.72–1.78 Å, Co–O 3.4 per nm² at 1.89–1.99 Å, Si–Ru 3.4 per nm² at 2.50–2.51 Å, Co–Ru 1.7 per nm² at 2.53 Å", "structure": {"cell_A": [[0.0, 6.32, 0.0], [-9.331, 0.0, 0.0], [0.0, 0.0, 38.4]], "symbols": "O Ru Ru O O O O Ru Ru O O O O Ru Ru O O O O Ru Ru O O O O Ru Ru O O O O Ru Ru O O O O Ru Ru O O O O Ru Ru O O O O Ru Ru O O O O Ru Ru O O O O Ru Ru O O O O Ru Ru O O O Co Si Si Co Si Si Co Si Si Co Si Si Co Si Si Co Si Si Co Si Si Co Si Si Co Si Si Co Si Si Co Si Si Co Si Si Co Si Si Co Si Si Co Si Si Co Si Si Co Si Si Co Si Si Co Si Si Co Si Si Co Si Si", "substrate_atoms": 72, "positions_from_the_learned_potential_A": [[-6.22, 0.0, 6.93], [-6.22, 3.16, 8.2], [-4.67, 0.0, 8.02], [-4.66, 1.96, 8.05], [-4.66, 4.36, 8.05], [-6.22, 0.0, 9.31], [-6.22, 3.16, 10.07], [-6.22, 0.0, 11.25], [-4.67, 3.16, 11.28], [-4.66, 5.1, 11.27], [-4.66, 1.22, 11.26], [-6.22, 3.16, 12.5], [-6.22, 0.0, 13.2], [-6.22, 3.16, 14.42], [-4.66, 6.32, 14.44], [-4.67, 1.94, 14.43], [-4.67, 4.38, 14.42], [-6.22, 6.3, 15.63], [-6.24, 3.16, 16.35], [-6.23, 6.29, 17.65], [-4.68, 3.08, 17.51], [-4.71, 5.01, 17.59], [-4.71, 1.17, 17.58], [-6.23, 3.01, 19.15], [-3.11, 0.0, 6.93], [-3.11, 3.16, 8.2], [-1.56, 0.0, 8.02], [-1.55, 1.96, 8.05], [-1.55, 4.36, 8.05], [-3.11, 0.0, 9.31], [-3.11, 3.16, 10.07], [-3.11, 0.0, 11.25], [-1.56, 3.16, 11.28], [-1.55, 5.1, 11.27], [-1.55, 1.22, 11.26], [-3.11, 3.16, 12.5], [-3.11, 0.0, 13.2], [-3.11, 3.16, 14.41], [-1.55, 0.0, 14.47], [-1.55, 1.94, 14.45], [-1.55, 4.38, 14.43], [-3.11, 6.29, 15.66], [-3.12, 3.18, 16.34], [-3.17, 6.25, 17.71], [-1.54, 3.29, 17.49], [-1.52, 5.16, 17.71], [-1.57, 1.28, 17.78], [-3.08, 2.85, 18.85], [-0.0, 0.0, 6.93], [-9.33, 3.16, 8.2], [-7.78, 0.0, 8.02], [-7.77, 1.96, 8.05], [-7.77, 4.36, 8.05], [-9.33, 0.0, 9.31], [-0.0, 3.16, 10.07], [-9.33, 0.0, 11.25], [-7.78, 3.16, 11.28], [-7.77, 5.1, 11.27], [-7.77, 1.22, 11.26], [0.0, 3.16, 12.5], [0.0, 0.0, 13.2], [-9.32, 3.17, 14.42], [-7.79, 0.0, 14.46], [-7.78, 1.94, 14.44], [-7.77, 4.38, 14.42], [-9.33, 0.01, 15.7], [-9.3, 3.23, 16.35], [-9.27, 0.02, 17.85], [-7.76, 3.19, 17.56], [-7.76, 5.09, 17.65], [-7.73, 1.24, 17.64], [-0.02, 3.28, 18.94], [-9.17, 1.98, 31.47], [-0.65, 4.09, 31.41], [-8.34, 6.19, 31.41], [-9.16, 5.14, 29.56], [-6.85, 5.17, 29.62], [-8.37, 3.01, 29.62], [-9.16, 1.98, 27.73], [-0.64, 4.1, 27.69], [-8.35, 6.17, 27.69], [-9.16, 5.14, 25.83], [-6.85, 5.16, 25.83], [-8.36, 3.01, 25.83], [-9.18, 1.92, 23.96], [-0.64, 4.06, 23.98], [-8.33, 6.12, 23.94], [-9.13, 5.0, 22.06], [-6.85, 5.08, 22.1], [-8.39, 2.87, 22.04], [-0.06, 1.74, 20.19], [-0.7, 3.95, 20.37], [-8.38, 6.07, 20.16], [-2.94, 4.09, 31.47], [-3.76, 6.2, 31.41], [-2.12, 1.98, 31.41], [-2.94, 0.93, 29.56], [-0.63, 0.95, 29.62], [-2.15, 5.11, 29.62], [-2.94, 4.08, 27.73], [-3.75, 6.21, 27.69], [-2.13, 1.96, 27.69], [-2.94, 0.92, 25.83], [-0.63, 0.94, 25.83], [-2.14, 5.11, 25.83], [-2.95, 4.12, 23.97], [-3.71, 6.24, 23.89], [-2.14, 1.96, 23.9], [-2.8, 1.05, 21.77], [-0.54, 0.8, 22.14], [-2.19, 5.14, 22.08], [-2.97, 3.91, 20.4], [-3.79, 5.98, 20.11], [-2.27, 1.43, 19.41], [-6.06, 6.19, 31.47], [-6.87, 1.99, 31.41], [-5.23, 4.08, 31.41], [-6.05, 3.03, 29.56], [-3.74, 3.06, 29.62], [-5.26, 0.9, 29.62], [-6.05, 6.19, 27.73], [-6.86, 2.0, 27.69], [-5.24, 4.06, 27.69], [-6.05, 3.03, 25.83], [-3.74, 3.05, 25.83], [-5.25, 0.9, 25.83], [-6.0, 6.19, 23.91], [-6.89, 1.95, 24.03], [-5.27, 4.05, 23.97], [-6.1, 2.91, 22.16], [-3.83, 3.03, 22.19], [-5.16, 0.84, 21.98], [-6.09, 6.12, 20.25], [-6.89, 1.83, 20.3], [-5.39, 4.04, 20.33]], "relaxed_positions_A": [[-6.22, 0.0, 6.93], [-6.22, 3.16, 8.2], [-4.67, 0.0, 8.02], [-4.66, 1.96, 8.05], [-4.66, 4.36, 8.05], [-6.22, 0.0, 9.31], [-6.22, 3.16, 10.07], [-6.22, 0.0, 11.25], [-4.67, 3.16, 11.28], [-4.66, 5.1, 11.27], [-4.66, 1.22, 11.26], [-6.22, 3.16, 12.5], [-6.22, 0.0, 13.2], [-6.22, 3.16, 14.4], [-4.66, 6.31, 14.46], [-4.67, 1.92, 14.42], [-4.67, 4.38, 14.41], [-6.22, 6.3, 15.66], [-6.23, 3.15, 16.32], [-6.23, 6.29, 17.71], [-4.67, 3.07, 17.47], [-4.72, 4.98, 17.63], [-4.72, 1.18, 17.58], [-6.22, 3.06, 19.11], [-3.11, 0.0, 6.93], [-3.11, 3.16, 8.2], [-1.56, 0.0, 8.02], [-1.55, 1.96, 8.05], [-1.55, 4.36, 8.05], [-3.11, 0.0, 9.31], [-3.11, 3.16, 10.07], [-3.11, 0.0, 11.25], [-1.56, 3.16, 11.28], [-1.55, 5.1, 11.27], [-1.55, 1.22, 11.26], [-3.11, 3.16, 12.5], [-3.11, 0.0, 13.2], [-3.11, 3.15, 14.39], [-1.55, -0.0, 14.49], [-1.55, 1.92, 14.44], [-1.56, 4.39, 14.43], [-3.11, 6.3, 15.69], [-3.12, 3.16, 16.3], [-3.18, 6.25, 17.76], [-1.55, 3.29, 17.45], [-1.53, 5.15, 17.73], [-1.57, 1.29, 17.8], [-3.08, 2.85, 18.84], [-0.0, 0.0, 6.93], [-9.33, 3.16, 8.2], [-7.78, 0.0, 8.02], [-7.77, 1.96, 8.05], [-7.77, 4.36, 8.05], [-9.33, 0.0, 9.31], [-0.0, 3.16, 10.07], [-9.33, 0.0, 11.25], [-7.78, 3.16, 11.28], [-7.77, 5.1, 11.27], [-7.77, 1.22, 11.26], [0.0, 3.16, 12.5], [0.0, 0.0, 13.2], [-9.33, 3.16, 14.4], [-7.78, -0.0, 14.47], [-7.78, 1.93, 14.43], [-7.77, 4.39, 14.41], [-9.33, -0.0, 15.73], [-9.31, 3.23, 16.32], [-9.27, 0.03, 17.83], [-7.77, 3.2, 17.49], [-7.74, 5.08, 17.63], [-7.72, 1.27, 17.64], [-0.04, 3.33, 18.9], [-9.17, 2.0, 31.49], [-0.65, 4.11, 31.43], [-8.35, 6.21, 31.43], [-9.16, 5.16, 29.58], [-6.85, 5.18, 29.63], [-8.37, 3.02, 29.63], [-9.16, 1.99, 27.75], [-0.64, 4.12, 27.71], [-8.35, 6.19, 27.71], [-9.16, 5.15, 25.85], [-6.85, 5.17, 25.85], [-8.36, 3.02, 25.85], [-9.17, 1.96, 23.97], [-0.64, 4.1, 23.96], [-8.35, 6.16, 23.95], [-9.15, 5.06, 22.07], [-6.86, 5.14, 22.09], [-8.41, 2.93, 22.04], [-0.0, 1.81, 20.19], [-0.69, 4.03, 20.33], [-8.41, 6.13, 20.18], [-2.94, 4.1, 31.49], [-3.76, 6.22, 31.43], [-2.12, 1.99, 31.43], [-2.94, 0.94, 29.58], [-0.63, 0.97, 29.63], [-2.15, 5.13, 29.63], [-2.94, 4.1, 27.75], [-3.75, 6.23, 27.71], [-2.13, 1.97, 27.71], [-2.94, 0.94, 25.85], [-0.63, 0.96, 25.85], [-2.14, 5.13, 25.85], [-2.95, 4.13, 23.96], [-3.7, 6.28, 23.87], [-2.15, 1.99, 23.92], [-2.84, 1.06, 21.84], [-0.57, 0.87, 22.12], [-2.19, 5.18, 22.07], [-3.0, 4.04, 20.31], [-3.81, 6.09, 20.17], [-2.23, 1.47, 19.43], [-6.06, 6.21, 31.49], [-6.87, 2.0, 31.43], [-5.23, 4.1, 31.43], [-6.05, 3.05, 29.58], [-3.74, 3.08, 29.63], [-5.26, 0.92, 29.63], [-6.05, 6.21, 27.75], [-6.86, 2.01, 27.71], [-5.24, 4.08, 27.71], [-6.05, 3.05, 25.85], [-3.74, 3.07, 25.85], [-5.25, 0.92, 25.85], [-6.0, 6.22, 23.93], [-6.87, 1.99, 24.0], [-5.27, 4.08, 23.96], [-6.11, 2.99, 22.12], [-3.82, 3.09, 22.12], [-5.2, 0.92, 22.0], [-6.11, 6.18, 20.23], [-6.91, 1.91, 20.27], [-5.42, 4.11, 20.3]], "largest_force_eV_per_A": 0.073}, "run_times": ["structure search with the learned potential PET-MAD and D3 (135 atoms): 505 s on 16 vCPUs (AMD EPYC).", "r²SCAN+rVV10 relaxation of a slab in our DFT code, 3 runs (63 to 135 atoms): 96 to 405 s each on 16 vCPUs (Intel Xeon).", "r²SCAN+rVV10 single point of a slab in our DFT code, 3 runs (63 to 135 atoms): 73 to 346 s each on 16 vCPUs (Intel Xeon)."]}